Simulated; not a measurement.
{"formula": "Pd2Zn13", "space_group": "C2/m", "property": "orbital make-up of the electronic states", "method": {"name": "r²SCAN, with Löwdin's projections of the states", "program": "our DFT code", "known_error": "In our tests on 61 crystals, our DFT code and VASP agreed within 0.05 eV on a centre and 1 point on a share nine times in ten, but another choice of orbitals often changes a share by 10 to 60% of itself, and typically moves a centre by 0.1 eV, or by 0.3 for an early metal's d and 0.7 for a metal's p."}, "notes": ["Our DFT code projects the states on free atoms' orbitals, made orthogonal by Löwdin's method, and our own script averages over energy, so counts and shares are approximate.", "A shell's centre is the mean energy of the middle 80% of its filled states, over all its element's atoms, and its marks are the means around their 10% and 90% points. Its count includes its share of the bonds, so a formally empty shell has one too.", "In our tests against measurement (in arXiv:1505.05245 and arXiv:2007.11150), r²SCAN put the d states of Zn and Cd 1.6 to 3.2 eV too high.", "Energies are from the Fermi level, and states are counted down to −12 eV, or −17 for Zn 3d. A shell may have gaps between its marks, so its centre is a mean and needn't be a level. Weight in a distant band can pull a mark far out, and the centre too.", "Densities of states are of both spins, and are converged to about 5%, except beside narrow peaks and in dips. Those at the Fermi level are averaged over about 0.1 eV, so beside a steep edge they take in its tail."], "caution": "Some of these results are doubtful; see the notes after them.", "values": {"filled_shells": {"Pd 4d": {"electrons_per_atom": 9.6, "centre_eV": -3.45, "lower_mark_eV": -5.4, "upper_mark_eV": -2.2}, "Zn 3d": {"electrons_per_atom": 10.0, "centre_eV": -7.95, "lower_mark_eV": -8.7, "upper_mark_eV": -7.3}}, "states_at_the_fermi_level_per_eV_per_atom": 0.21, "mean_states_per_eV_per_atom_in_ranges_from_the_fermi_level": {"−1.5 to 0 eV": 0.25, "−0.3 to 0 eV": 0.23, "0 to 0.3 eV": 0.2, "0 to 1.5 eV": 0.24}, "shares_at_the_fermi_level_percent": {"Pd 4d": 8, "Zn 3d": 2, "the rest": 90}, "states_at_the_fermi_level_per_eV_per_atom_of_its_element": {"Pd 4d": 0.13, "Zn 3d": 0.005}}, "structure": {"cell": {"a": 6.602, "b": 8.094, "c": 8.67, "beta": 112.22}, "sites": [["Pd", "4i", 0.2533, 0, 0.3562], ["Zn", "2a", 0, 0, 0], ["Zn", "4i", 0.1461, 0, 0.6469], ["Zn", "4i", 0.4301, 0, 0.122], ["Zn", "8j", 0.0705, 0.2865, 0.3802], ["Zn", "8j", 0.1995, 0.2639, 0.1299]], "relaxed_in": "r²SCAN", "starting_structure": "a calculated one from the Alexandria database"}, "ground_state": {"method": "r²SCAN", "program": "our DFT code", "energy_above_hull_meV_per_atom": 67, "magnetic_order": "none"}, "notes_on_the_results": {"notes": ["Within 1.5 eV of the Fermi level the density of states, per eV and atom and averaged over about 0.1 eV, is highest (0.33) at the lower end of that range. Within 1.5 eV of the Fermi level it is lowest (0.20) at +0.10 eV.", "The rest of the states lies in shells that aren't named, such as most elements' outer s, or in no orbital, as between the atoms. At the Fermi level it is so large that the named shells are a poor description. Most metals' empty p shells aren't projected on, so their neighbours' counts and shares take in part of that weight."]}, "run_times": {"this_property": ["Our DFT code, r²SCAN single point with density of states (15 atoms, 245 k-points, 1,568-point k-mesh for the density of states): 72 s on 16 vCPUs (Intel Xeon)."]}}